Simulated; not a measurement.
{"formula": "PbPa2O6", "space_group": "P-3m1", "property": "spin–orbit splittings at the band edges", "method": {"name": "r²SCAN with spin–orbit coupling", "program": "dft", "known_error": "In our tests on 11 semiconductors with no atom heavier than tellurium, r²SCAN's split-off energies were typically 5% under the measured ones (in Carrier and Wei, arXiv:cond-mat/0403409), while its gaps are usually too narrow, and its spin splittings have had only one test against measurement (Sakano et al., arXiv:1205.3005)."}, "notes": ["The bands, and so the gap, were made self-consistent with spin–orbit coupling, with no atom moved.", "The crystal has an inversion, which with time reversal keeps every level twofold, so no band's spins are split.", "The remaining notes are on the crystal's structure and ground state.", "Few compounds of Pa have been made, so a missing competing phase is likelier than usual.", "Where empty 5f levels set the gap, that in r²SCAN can be far narrower than a hybrid functional's, and we haven't tested it against measurement.", "With spin–orbit coupling a gap in r²SCAN is usually too narrow, so it needn't be nearer the real one than the gap without."], "structure": {"cell": {"a": 3.921, "c": 9.657}, "sites": [["Pb", "1a", 0, 0, 0], ["Pa", "2d", "1/3", "2/3", 0.3384], ["O", "2c", 0, 0, 0.2936], ["O", "2d", "1/3", "2/3", 0.127], ["O", "2d", "1/3", "2/3", 0.5751]], "relaxed_in": "r²SCAN", "starting_structure": "a guess, made by putting other elements into another crystal's structure, and relaxing or resizing it with learned potentials"}, "values": {"r²SCAN_gap_without_the_coupling_eV": 2.68, "r²SCAN_gap_with_the_coupling_eV": 2.39, "valence_top_at": "H", "conduction_bottom_at": "H", "valence_spin_splitting_meV": 0, "valence_spin_splitting_coefficient_α_eV_Å": 0, "conduction_spin_splitting_meV": 0, "conduction_spin_splitting_coefficient_α_eV_Å": 0}, "ground_state": {"method": "r²SCAN", "program": "dft", "energy_above_hull_meV_per_atom": 0, "magnetic_order": "none"}, "notes_on_the_results": {"notes": ["Without the coupling, neither edge is a threefold level that lies clear of the other bands, so no split-off energy is given."]}, "run_times": {"this_property": ["r²SCAN+SOC single point with band energies (9 atoms, 72 k-points, with a search for the band edges over many further k-points): 7 s on 16 vCPUs (AMD EPYC)."]}}